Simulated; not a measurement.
{"formula": "PbO2", "space_group": "Pnma", "property": "plasma frequency and Fermi velocity", "method": {"name": "r²SCAN", "program": "The DFT code and BoltzTraP2 26.3.1", "known_error": "In our tests on 28 metals, its plasma frequencies missed the measured ones by 13% in the median and were mostly too high, most of all in the magnets Fe and FeSn, at 1.7 and 2.6 times the measured."}, "caution": "Some of these results are doubtful; see the notes after them.", "structure": {"cell": {"a": 8.086, "b": 3.512, "c": 5.634}, "sites": [["Pb", "4c", 0.1643, 0.25, 0.1499], ["O", "4c", 0.3642, 0.25, 0.8816], ["O", "4c", 0.3899, 0.25, 0.3956]], "relaxed_in": "r²SCAN", "starting_structure": "a calculated one from the Materials Project"}, "values": {"plasma_frequency_eV": null, "rms_fermi_velocity_1e5_m_per_s": null, "resistivity_times_mean_free_path_1e-16_ohm_m2": null}, "ground_state": {"method": "r²SCAN", "program": "dft", "energy_above_hull_meV_per_atom": 65, "magnetic_order": "none"}, "notes_on_the_results": {"notes": ["BoltzTraP2 interpolated the bands from 566 irreducible k-points. The sums over the Fermi surface are at 300 K, without spin–orbit coupling. The plasma frequency is Drude's, unscreened. All electrons are taken to have one mean free path λ, which isn't calculated. Correlations that make electrons heavier are left out. The figures below failed a check, so they are only a guide, and aren't given as values.", "The plasma frequency is 0.43 eV along a, 0.41 along c and 0.38 along b, with a root mean square of 0.41. The root-mean-square velocity is 2.72 × 10⁵ m/s.", "The resistivity times λ is 1200 × 10⁻¹⁶ Ω m² along a, 1400 along b and 1400 along c, with a harmonic mean of 1300. A product of over 999 isn't given as a value, since it is only rough, and the k-mesh's noise can make it far too low.", "With under 0.02 states per eV and atom at the Fermi level the sums are unsure, since the k-meshes may miss or misjudge such small pockets of carriers.", "The remaining notes are on the crystal's structure and ground state.", "The crystal lies 65 meV per atom above another structure of this formula, a measured one (COD 9014175) in space group P4_2/mnm.", "The ground state's bands, in r²SCAN, touch or overlap only slightly, and that functional can close a real gap."]}, "run_times": {"this_property": ["r²SCAN single point with band energies, 5 runs (12 atoms, 288 k-points): from 6 s (bands at 90 k-points) to 15 s (bands at 320 k-points) on 16 vCPUs (AMD EPYC), summing to 54 s.", "BoltzTraP2, band interpolation and Boltzmann transport, 3 runs (12 atoms, 7 bands): from 3 s (90 irreducible k-points) to 4 s (566 irreducible k-points) on 4 vCPUs (Intel Xeon), summing to 10 s.", "Together these used 15 vCPU-minutes."]}}